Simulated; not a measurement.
{"formula": "Sb2Te2Se", "space_group": "R-3m", "property": "core-level shift in X-ray photoemission", "of": {"line": "Sb 3d", "reference": "antimony, in space group 166"}, "method": {"name": "r²SCAN without spin–orbit coupling, with a core electron taken out of one atom in a supercell of 80 atoms, and the valence electrons relaxed (ΔSCF). Our own script subtracts the reference crystal's result", "program": "VASP 6.6.1, with our DFT code and pydefect 0.10.1 for a charged supercell's images", "known_error": "In our tests on 31 lines of mostly covalent crystals with a gap and no oxygen or halogen, it missed the measured shifts by 0.3 eV on average, usually too high, and by about 0.9 in diamond, AlN and ZnS, while in ionic oxides most shifts were about 1 eV too high."}, "notes": ["The hole leaves the supercell charged. The screening part includes a correction of +0.06 eV for its periodic images, with the electrons' permittivity of 18.6 to 33.2 that our DFT code gives in r²SCAN.", "Counted from the valence band's top, as the known error's measurements of such crystals are too, a shift tells as much of that top as of the atom's charge. Counted from the Fermi level, as most spectra are, the line would lie higher by up to that top's real distance from the conduction band. The top is r²SCAN's, whose error differs between kinds of state, so a small shift between two crystals with unlike tops may be the functional's.", "If the valence band's top is mainly of the p states of Te, spin–orbit coupling would raise it, and the shift with it, by tenths of an eV.", "A positive shift is a higher binding energy than the reference's. The initial-state part is from the level's depth in the ground state, and the screening part is positive where the hole is screened less well than in the reference. Satellites, vibrations and surfaces are left out.", "The level's depth is from the crystal's own cell, and the screening part from two runs of the supercell with the same settings, with the hole and without. There the hole's atom is a species of its own, and the others may have softer PAW files.", "The reference was calculated at its measured structure.", "The remaining notes are on the crystal's structure and ground state.", "The ground state's two gaps alone don't show whether spin–orbit coupling has inverted the bands.", "Without spin–orbit coupling, a narrow gap in r²SCAN+rVV10 of a compound of Sb, Te, Hg or Tl can be too wide as well as too narrow.", "With spin–orbit coupling a gap in r²SCAN+rVV10 is usually too narrow, unless the bands are inverted, so it needn't be nearer the real one than the gap without."], "caution": "The crystal's structure or ground state is in some doubt; see the notes after the results.", "values": {"binding_energy_from_the_valence_band_top_eV": 528.83, "binding_energy_shift_eV": 0.63, "initial_state_part_eV": 0.31, "screening_part_eV": 0.32, "counted_from": "the valence band's top", "reference_counted_from": "the Fermi level"}, "structure": {"cell": {"a": 4.199, "c": 30.499}, "sites": [["Sb", "6c", 0, 0, 0.3919], ["Te", "6c", 0, 0, 0.218], ["Se", "3a", 0, 0, 0]], "relaxed_in": "r²SCAN+rVV10", "starting_structure": "a measured one from the Crystallography Open Database"}, "ground_state": {"method": "r²SCAN+rVV10", "program": "our DFT code", "energy_above_hull_meV_per_atom": 0, "magnetic_order": "none"}, "notes_on_the_results": {"notes": ["The remaining notes are on the crystal's structure and ground state.", "Learned potentials relaxed some other structures of this formula and put them higher, and DFT didn't calculate them, so one may still be lower."]}, "run_times": {"this_property": ["Our DFT code, r²SCAN DFPT permittivity and Born charges with their ground state (5 atoms, 338 k-points, further k-points of its own for the field's response): 46 s on 16 vCPUs (AMD EPYC).", "pydefect, image-charge correction: 2 s on 4 vCPUs (AMD EPYC).", "Its runs, timed or not, include those on its reference."]}}